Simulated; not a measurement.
{"formula": "Ca2Mg2GeSi", "space_group": "P-6m2", "property": "Bader charges", "method": {"name": "r²SCAN, with Bader's analysis of the density", "program": "our DFT code", "known_error": "In our tests on over 100 crystals, our DFT code's and VASP's mean charges of an element differed by 0.01 e in the median, and by about 0.3 e at most, in perchlorates, where our DFT code's match a calculation with all the electrons."}, "notes": ["A Bader charge is not an oxidation state: in a salt it's usually smaller, and in an alloy it also counts how the atoms share the space.", "Our own script averages the atoms' charges, and gives any maximum of the density on a bond between two like atoms of a non-metal or metalloid to those atoms.", "Electrons between the atoms, as in an electride, count as an atom's unless the density has a maximum there."], "structure": {"cell": {"a": 4.59, "c": 7.608}, "sites": [["Ca", "2g", 0, 0, 0.2491], ["Mg", "1c", "1/3", "2/3", 0], ["Mg", "1f", "2/3", "1/3", 0.5], ["Ge", "1d", "1/3", "2/3", 0.5], ["Si", "1e", "2/3", "1/3", 0]], "relaxed_in": "r²SCAN", "starting_structure": "a calculated one from the Open Quantum Materials Database"}, "values": {"mean_charges_e": {"Ca": 1.34, "Mg": 1.44, "Ge": -2.76, "Si": -2.8}, "mean_basin_volumes_Å3": {"Ca": 15.0, "Mg": 8.2, "Ge": 46.1, "Si": 46.2}}, "ground_state": {"method": "r²SCAN", "program": "our DFT code", "energy_above_hull_meV_per_atom": 96, "magnetic_order": "none"}, "run_times": {"this_property": ["Our DFT code, r²SCAN single point with Bader charges (6 atoms, 847 k-points): 26 s on 4 vCPUs (Intel Xeon)."]}}